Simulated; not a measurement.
{"material": "Pnma Ni₂Si(100) on Pm-3m ErMg(110)", "family": "joints between two conductors", "design": {"substrate": "ErMg", "film": "Ni2Si", "fit": 1}, "method": "One abrupt interface between two stoichiometric slabs in vacuum, at 0 K, with the film strained to the substrate. Indices are on the axes of each space group's standard setting. Each crystal was relaxed beforehand in r²SCAN+rVV10 in VASP. The learned potential PET-MAD ranked its faces and endings, and with D3 chose the arrangement, and but for magnetic metals and some other magnets set the film's thinning and inner displacements and each slab's far face, which DFT holds as they are. r²SCAN+rVV10 in our DFT code (PAW, 480 eV, dipole correction) relaxed up to 6 Å on each side of the interface, and the same atoms of each slab alone, for up to three pairs of endings. The values are those of the pair with the highest work of separation less the cost of its two cuts, which is the potential's less what the bare slabs gain in DFT.", "check_against_measurements": {"summary": "The works were compared with published values for 30 pairs. The 6 pairs of solid elements, whose values rest on estimated surface energies, were 0.27 J/m² off (root mean square), but the 24 of a metal on a carbide, nitride or boride, mostly measured as liquid drops and then raised by 28% (the median by which the solid metals' calculated surface energies exceed their liquids' measured surface tensions), were 1.3 J/m² too high on average, and their differences hardly beat predicting none (1.15 against 1.26 J/m²). The work functions of 41 faces, nearly all of elements, were 0.31 eV off, and 0.11 eV too low on average. Works between other compounds, and the distance, are unchecked. About a fifth of the library was added after this comparison: most of its magnets, ordered alloys and semimetals, every crystal of over 24 atoms, and those with Pr, Nd or a noble gas.", "properties": {"work of separation": {"bar": "missed, with an error in a change of 1.18 J/m², against a bar of 0.45 and 1.44 for predicting no change", "least_change_taken_as_resolved": "1.45 J/m²"}, "contact potential": {"bar": "missed, with an error in a change of 0.41 eV, against a bar of 0.30 and 0.82 for predicting no change", "least_change_taken_as_resolved": "0.45 eV"}}}, "known_limit": "Where our DFT code holds a lanthanide's 4f shell in the core, it uses pslibrary's PAW files with an added f projector. That projector was set by agreement with VASP, so a repeat in VASP isn't wholly independent.", "warnings": ["The 4f electrons of Er are held in the core, as for a trivalent atom, by pslibrary's PAW files with an added f projector that was set by agreement with VASP.", "Nothing tests how far the two crystals would react in time, or whether this interface could be grown. Other faces, endings or oxygen contents can give very different values."], "caution": "Some of these results are doubtful; see the notes after them.", "substrate": {"formula": "ErMg", "space_group": "Pm-3m", "lattice_lengths_A": [3.749, 3.749, 3.749], "face": "(110)", "cells_in_the_ending": 1, "outer_planes_before_relaxing": "ErMg, ErMg at 2.7 Å", "on_the_relaxed_bare_face": "each element's outermost atom lies at a depth of 0.0 Å for Mg and 0.3 Å for Er", "bare_work_function_eV": 3.82}, "film": {"formula": "Ni2Si", "space_group": "Pnma", "lattice_lengths_A": [4.913, 3.698, 6.996], "face": "(100)", "cells_in_the_ending": 1, "outer_planes_before_relaxing": "Ni, Ni at 0.4 Å, NiSi at 1.1 Å, NiSi at 1.7 Å", "on_the_relaxed_bare_face": "each element's outermost atom lies at a depth of 0.0 Å for Ni and 0.7 Å for Si", "note": "The lattice lengths are the unstrained crystal's, and the bare levels the strained film's.", "bare_work_function_eV": 4.53}, "fit": "3 cells of Ni₂Si(100) on 4 of ErMg(110), with [010] along [001], in 79.5 Å² and 130 atoms; the film is strained by +1.4% and +1.0% in the plane and −1.2% along its normal", "values": {"work_of_separation_J_per_m2": 3.76, "shortest_distance_across_A": 2.47, "contact_potential_eV": 0.71}, "standard_errors": {}, "definitions": {"work_of_separation_J_per_m2": "The energy to part the interface into two relaxed slabs, with the film still strained.", "shortest_distance_across_A": "The shortest distance between an atom of the substrate and one of the film.", "contact_potential_eV": "The film's work function less the substrate's, on the bare faces that join."}, "search": ["the learned potential PET-MAD, with D3's dispersion, relaxed 30 placings of 3 pairs of endings, and has a work of separation of 3.81 J/m² for this one", "ErMg ends, before relaxing and in one cell of its face, in ErMg, ErMg at 2.7 Å", "Ni₂Si ends, before relaxing and in one cell of its face, in Ni, Ni at 0.4 Å, NiSi at 1.1 Å, NiSi at 1.7 Å", "the potential has no spin, and was given Y in place of Er"], "other_endings": ["in the same DFT with Ni₂Si ending in Ni, NiSi at 0.7 Å, NiSi at 1.3 Å, Ni at 2.0 Å, which ranks 0.34 J/m² behind: contact potential +0.94 eV and work of separation 3.34 J/m², with a bare work function of 4.77 eV for Ni₂Si and Ni–Mg nearest across (its joined cell's furthest atom, of Er, moved 0.69 Å)", "in the same DFT with Ni₂Si ending in NiSi, NiSi at 0.7 Å, Ni at 1.4 Å, Ni at 1.8 Å, which ranks 0.59 J/m² behind: contact potential +0.78 eV and work of separation 3.18 J/m², with a bare work function of 4.61 eV for Ni₂Si and Ni–Er nearest across (its joined cell's furthest atom, of Mg, moved 1.08 Å)"], "bonding": "shortest distance across 2.47 Å (Ni–Er, the film's atom first); contacts within 1.17 times their covalent radii and 0.7 Å of both atoms' shortest: Ni–Er 21.4 per nm² at 2.47–3.09 Å, Ni–Mg 15.1 per nm² at 2.47–3.06 Å, Si–Mg 1.3 per nm² at 2.84 Å, Si–Er 8.8 per nm² at 2.86–3.12 Å", "structure": {"cell_A": [[3.749, 0.0, 0.0], [0.0, 21.205, 0.0], [0.0, 0.0, 38.4]], "symbols": "Er Mg Er Mg Er Mg Er Mg Er Mg Er Mg Er Mg Er Mg Er Mg Er Mg Er Mg Er Mg Er Mg Er Mg Er Mg Er Mg Er Mg Er Mg Er Mg Er Mg Ni Si Si Ni Ni Ni Ni Si Si Ni Ni Ni Ni Si Si Ni Ni Ni Ni Si Si Ni Ni Ni Ni Si Si Ni Ni Ni Ni Si Si Ni Ni Ni Ni Si Si Ni Ni Ni Ni Si Si Ni Ni Ni Ni Si Si Ni Ni Ni Ni Si Si Ni Ni Ni Ni Si Si Ni Ni Ni Ni Si Si Ni Ni Ni Ni Si Si Ni Ni Ni Ni Si Si Ni Ni Ni Ni Si Si Ni Ni Ni", "substrate_atoms": 40, "positions_from_the_learned_potential_A": [[3.75, 21.19, 7.6], [1.87, 2.64, 7.45], [3.74, 2.65, 10.14], [1.87, 0.0, 10.22], [0.0, 0.0, 12.87], [1.87, 2.65, 12.87], [3.75, 2.69, 15.49], [1.88, 0.01, 15.69], [0.0, 0.29, 18.51], [1.87, 2.91, 18.05], [3.75, 5.29, 7.6], [1.87, 7.94, 7.45], [3.74, 7.95, 10.14], [1.87, 5.3, 10.22], [0.0, 5.3, 12.87], [1.87, 7.95, 12.87], [0.0, 7.97, 15.41], [1.88, 5.34, 15.67], [0.0, 5.47, 18.49], [1.88, 8.03, 17.86], [3.75, 10.59, 7.6], [1.87, 13.24, 7.45], [3.74, 13.25, 10.14], [1.87, 10.6, 10.22], [0.0, 10.6, 12.87], [1.87, 13.25, 12.87], [3.75, 13.2, 15.43], [1.87, 10.58, 15.81], [0.0, 10.56, 18.85], [1.88, 12.94, 18.03], [3.75, 15.89, 7.6], [1.87, 18.54, 7.45], [3.74, 18.55, 10.14], [1.87, 15.9, 10.22], [0.0, 15.9, 12.87], [1.87, 18.55, 12.87], [3.75, 18.51, 15.64], [1.88, 15.84, 15.6], [0.0, 15.51, 18.43], [1.87, 18.64, 18.41], [3.75, 0.9, 30.95], [3.75, 19.82, 30.86], [1.87, 16.21, 30.5], [1.87, 18.54, 30.37], [1.87, 20.93, 29.84], [3.75, 17.05, 29.43], [3.75, 19.44, 28.62], [3.75, 0.56, 28.65], [1.87, 18.22, 28.12], [1.87, 15.9, 28.04], [1.87, 20.55, 27.36], [3.75, 17.5, 26.95], [0.0, 0.92, 26.34], [3.75, 19.81, 26.2], [1.88, 16.28, 25.75], [1.87, 18.59, 25.61], [1.87, 21.07, 25.0], [3.75, 16.92, 24.57], [3.75, 19.43, 23.97], [3.75, 0.55, 23.8], [1.87, 18.2, 23.39], [1.87, 15.9, 23.11], [1.87, 20.5, 22.65], [3.75, 17.48, 22.25], [0.0, 0.89, 21.51], [0.0, 19.8, 21.2], [1.88, 16.34, 20.72], [1.87, 18.59, 21.06], [1.88, 20.91, 20.3], [0.0, 17.59, 19.9], [3.75, 15.04, 30.95], [3.75, 12.75, 30.86], [1.87, 9.14, 30.5], [1.87, 11.47, 30.37], [1.87, 13.86, 29.84], [3.75, 9.98, 29.43], [3.75, 12.37, 28.62], [3.75, 14.7, 28.65], [1.87, 11.15, 28.12], [1.87, 8.83, 28.04], [1.87, 13.48, 27.36], [3.75, 10.44, 26.95], [0.0, 15.06, 26.34], [3.75, 12.74, 26.2], [1.88, 9.21, 25.75], [1.87, 11.52, 25.61], [1.88, 14.0, 24.95], [3.75, 9.94, 24.52], [0.0, 12.38, 23.94], [0.0, 14.68, 23.73], [1.87, 11.17, 23.25], [1.87, 8.86, 23.21], [1.87, 13.42, 22.54], [3.75, 10.47, 22.02], [0.0, 15.14, 21.47], [0.0, 12.88, 20.96], [1.88, 9.18, 20.85], [1.87, 11.58, 20.76], [1.88, 14.1, 20.21], [0.01, 8.12, 19.49], [3.75, 7.97, 30.95], [3.75, 5.68, 30.86], [1.87, 2.07, 30.5], [1.87, 4.41, 30.37], [1.87, 6.8, 29.84], [3.75, 2.91, 29.43], [3.75, 5.3, 28.62], [3.75, 7.63, 28.65], [1.87, 4.08, 28.12], [1.87, 1.76, 28.04], [1.87, 6.41, 27.36], [3.75, 3.37, 26.95], [0.0, 7.99, 26.34], [3.75, 5.67, 26.2], [1.88, 2.14, 25.75], [1.87, 4.45, 25.61], [1.87, 6.9, 25.01], [3.75, 2.8, 24.55], [3.75, 5.28, 23.94], [3.75, 7.63, 23.95], [1.87, 4.06, 23.3], [1.87, 1.77, 23.12], [1.87, 6.33, 22.65], [3.75, 3.34, 22.15], [0.0, 7.94, 21.77], [0.0, 5.64, 21.37], [1.88, 2.01, 20.73], [1.87, 4.38, 20.74], [1.88, 6.85, 20.3], [0.0, 2.93, 19.79]], "relaxed_positions_A": [[3.75, 21.19, 7.6], [1.87, 2.64, 7.45], [3.74, 2.65, 10.14], [1.87, 0.0, 10.22], [0.0, 0.0, 12.87], [1.87, 2.65, 12.87], [3.75, 2.67, 15.52], [1.87, -0.01, 15.67], [0.0, 0.33, 18.46], [1.87, 2.95, 18.01], [3.75, 5.29, 7.6], [1.87, 7.94, 7.45], [3.74, 7.95, 10.14], [1.87, 5.3, 10.22], [0.0, 5.3, 12.87], [1.87, 7.95, 12.87], [0.0, 7.97, 15.39], [1.87, 5.33, 15.65], [0.0, 5.5, 18.5], [1.87, 8.03, 17.82], [3.75, 10.59, 7.6], [1.87, 13.24, 7.45], [3.74, 13.25, 10.14], [1.87, 10.6, 10.22], [0.0, 10.6, 12.87], [1.87, 13.25, 12.87], [3.75, 13.24, 15.42], [1.87, 10.6, 15.77], [0.0, 10.53, 18.85], [1.87, 12.9, 18.01], [3.75, 15.89, 7.6], [1.87, 18.54, 7.45], [3.74, 18.55, 10.14], [1.87, 15.9, 10.22], [0.0, 15.9, 12.87], [1.87, 18.55, 12.87], [3.75, 18.52, 15.6], [1.87, 15.85, 15.59], [0.0, 15.43, 18.44], [1.87, 18.65, 18.35], [3.75, 0.9, 30.97], [3.75, 19.82, 30.88], [1.87, 16.2, 30.51], [1.87, 18.54, 30.38], [1.87, 20.93, 29.85], [3.75, 17.04, 29.44], [3.75, 19.43, 28.64], [3.75, 0.56, 28.67], [1.87, 18.21, 28.13], [1.87, 15.9, 28.06], [1.87, 20.54, 27.37], [3.75, 17.5, 26.96], [0.0, 0.92, 26.36], [3.75, 19.81, 26.21], [1.88, 16.27, 25.76], [1.87, 18.58, 25.62], [1.88, 21.11, 24.97], [3.75, 16.88, 24.55], [3.75, 19.42, 24.0], [3.75, 0.51, 23.7], [1.87, 18.2, 23.37], [1.88, 15.91, 23.07], [1.87, 20.46, 22.62], [3.75, 17.53, 22.22], [0.0, 0.89, 21.46], [0.0, 19.81, 21.06], [1.87, 16.32, 20.69], [1.87, 18.58, 20.99], [1.87, 20.95, 20.25], [0.0, 17.51, 19.84], [3.75, 15.03, 30.97], [3.75, 12.75, 30.88], [1.87, 9.14, 30.51], [1.87, 11.47, 30.38], [1.87, 13.86, 29.85], [3.75, 9.98, 29.44], [3.75, 12.36, 28.64], [3.75, 14.7, 28.67], [1.87, 11.14, 28.13], [1.87, 8.83, 28.06], [1.87, 13.47, 27.37], [3.75, 10.43, 26.96], [0.0, 15.05, 26.36], [3.75, 12.74, 26.21], [1.88, 9.2, 25.76], [1.87, 11.52, 25.62], [1.88, 14.04, 24.93], [3.75, 9.9, 24.52], [0.0, 12.37, 23.96], [0.0, 14.65, 23.66], [1.87, 11.17, 23.27], [1.88, 8.87, 23.19], [1.87, 13.38, 22.52], [3.75, 10.49, 22.02], [0.0, 15.14, 21.44], [0.0, 12.87, 20.91], [1.87, 9.16, 20.84], [1.87, 11.55, 20.71], [1.87, 14.09, 20.18], [0.0, 8.13, 19.42], [3.75, 7.97, 30.97], [3.75, 5.68, 30.88], [1.87, 2.07, 30.51], [1.87, 4.4, 30.38], [1.87, 6.79, 29.85], [3.75, 2.91, 29.44], [3.75, 5.3, 28.64], [3.75, 7.63, 28.67], [1.87, 4.07, 28.13], [1.87, 1.76, 28.06], [1.87, 6.41, 27.37], [3.75, 3.36, 26.96], [0.0, 7.98, 26.36], [3.75, 5.67, 26.21], [1.88, 2.14, 25.76], [1.87, 4.45, 25.62], [1.88, 6.94, 24.99], [3.75, 2.75, 24.53], [3.75, 5.26, 23.96], [3.75, 7.61, 23.88], [1.87, 4.04, 23.32], [1.88, 1.76, 23.07], [1.87, 6.3, 22.62], [3.75, 3.37, 22.13], [0.0, 7.96, 21.72], [0.0, 5.65, 21.35], [1.87, 2.06, 20.71], [1.87, 4.41, 20.7], [1.87, 6.85, 20.25], [0.0, 2.93, 19.73]], "largest_force_eV_per_A": 0.02}, "notes_on_the_results": {"warnings": ["The joined cell has rearranged, moving an atom of Ni in Ni₂Si by 1.8 Å, and another search could end elsewhere."]}, "run_times": ["structure search with the learned potential PET-MAD and D3 (130 atoms): 217 s on 16 vCPUs (AMD EPYC).", "r²SCAN+rVV10 relaxation of a slab in our DFT code, 7 runs (40 to 130 atoms): 42 to 801 s each on 16 vCPUs (AMD EPYC, Intel Xeon).", "r²SCAN+rVV10 single point of a slab in our DFT code, 7 runs (40 to 130 atoms): 29 to 807 s each on 16 vCPUs (AMD EPYC, Intel Xeon)."]}